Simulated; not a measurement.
{"material": "amorphous Ti₆₄B₃₀W₆", "nominal_atomic_percent": {"B": 30.0, "Ti": 64.0, "W": 6.0}, "how_its_cells_were_made": "The learned potential PET-MAD-S 1.6 cooled 6 melts of about 100 atoms (starting temperature 2900 to 3200 K) at 79 to 88 K/ps, with its pressure corrected to DFT's, to 45% of their starting temperature, and then to 300 K in a few ps. VASP, in r²SCAN at one k-point, without spin, then relaxed each glass's atoms and volume at 0 K. So fast a quench leaves more disorder than a real glass has, and the composition may really crystallise or unmix.", "cells": 6, "density": {"method": "The volume that VASP's r²SCAN gave after the learned potential's quench.", "known_error": "Against 31 measured amorphous metals it was 3% high on average, and its root-mean-square error in a change was 9%.", "g_per_cm3": 5.52}, "resistivity": {"method": "Calculated by the Kubo–Greenwood formula, in r²SCAN without spin, by our plane-wave PAW DFT code, at 500 eV on a shifted 3×3×3 mesh. The formula's delta function is broadened to a half-width of 0.1 eV at 1/e of its height. The cells' conductivities are averaged over the axes and then over the cells. The structure is VASP's relaxed one, with no thermal motion, so the temperature enters only by the Fermi function. Spin–orbit coupling, localisation beyond the cell, and a real sample's impurities, voids and surfaces are left out.", "known_error": "It narrowly missed our bar on 93 measured amorphous metals with under 40% of Mn, Fe and Co. It was about 10% low on average, and the root-mean-square error of the logarithm was 26% (32% among films), against 53% for one constant. By a split made afterwards, the 71 that are based on transition metals give 21% against 28%, with 83% of clearly different pairs in the right order, where our bar is 85%. All ten that measure over 300 µΩ cm came out at 0.4 to 0.7 of that. Only one of the 93 held nitrogen, and none was a boride or phosphide of an early transition metal.", "numerical_tests": "In tests on other cells, a 4×4×4 mesh moved seven resistivities by −2 to +7%. In PBEsol, 200 atoms moved three glasses' by about 1%, and raised a better conductor's by 19%. Our own sum on VASP's matrix elements agreed within 3% in three cells, in r²SCAN and PBEsol.", "cautions": ["Some of these results are doubtful; see the notes after them."], "at_300_k_microohm_cm": 208.0, "its_standard_error_over_the_cells": 5.0, "by_cell_microohm_cm": {"1": 225.0, "2": 213.0, "3": 213.0, "4": 198.0, "5": 210.0, "6": 193.0}, "at_other_broadenings_microohm_cm": {"0.05 eV": 211.0, "0.2 eV": 204.0, "0.4 eV": 191.0}, "notes_on_the_results": {"cautions": ["In cell 3, the program found no broadening at which the conductivity is level at 300 K.", "The ten checked alloys that were calculated at over 200 µΩ cm came out at 0.5 to 1.4 of their measured values, and mostly too low."]}}, "thermal_conductivity": {"method": "The electrons' part is from the same Kubo–Greenwood sums, in r²SCAN without spin, by our plane-wave PAW DFT code. The vibrations' part is by the harmonic theory of Allen and Feldman, in r²SCAN without spin, by our plane-wave PAW DFT code. That relaxed the atoms of cells 1 and 2 again, and found the force constants by perturbation theory, at 500 eV and Γ with the levels smeared by 0.2 eV. They were interpolated to 4×4×4 wavevectors, and the theory's delta function was given a standard deviation of 0.82 meV. The structure is frozen at every temperature. Anharmonicity and the long free paths of sound waves are left out.", "known_error": "It failed our check on 17 totals from laboratories, with a root-mean-square error of the logarithm of 44%, against 42% for a guess from one resistivity for all. Without one paper's three Fe–Sn films, whose values are indirect, those are 27 and 39%. By a split made afterwards, the seven non-magnetic ones, all bulk glasses of Zr or Pd, give 9 and 15%, but are too few to judge by. The electrons' part has the resistivity's error. In five non-magnetic glasses the vibrations' part was 0.4 to 0.8 of what the measured total leaves after the Wiedemann–Franz law. Only room temperature was compared.", "cautions": ["Some of these results are doubtful; see the notes after them."], "total_at_300_k_w_per_m_k": 4.25, "electrons_part_at_300_k_w_per_m_k": 3.52, "their_lorenz_number_v2_per_k2": 2.44e-08, "vibrations_part_at_300_k_w_per_m_k": 0.73, "total_by_temperature_w_per_m_k": {"100 K": 1.66, "150 K": 2.37, "200 K": 3.02, "250 K": 3.64, "300 K": 4.25, "400 K": 5.46, "500 K": 6.68, "600 K": 7.92}, "notes_on_the_results": {"cautions": ["In cell 2, some interpolated modes away from Γ are imaginary, and are left out."]}}, "thermopower": {"method": "The same Kubo–Greenwood sums, in r²SCAN without spin, by our plane-wave PAW DFT code.", "known_error": "It isn't converged in the mesh or the broadening, and halving or doubling that flipped its sign in about a third of 270 alloys. In three papers' nine glasses, eight of them based on Ca or Ga, its sign was right, and its root-mean-square error was 4 µV/K, against 6 for guessing zero. It didn't follow their changes with composition.", "at_300_k_microvolt_per_k": 0.9, "its_standard_error_over_the_cells": 0.9, "at_other_broadenings_microvolt_per_k": {"0.05 eV": 2.4, "0.2 eV": 0.8}}, "density_of_states": {"method": "Our sums over the same levels, in r²SCAN without spin, by our plane-wave PAW DFT code, each broadened by exp(−x²/s²) with s = 0.15 eV, and counting both spins.", "known_error": "It wasn't checked against measurements. A measured Sommerfeld coefficient is larger than the bare one, by the electrons' coupling to vibrations and spins.", "at_the_fermi_level_per_ev_and_atom": 0.78, "bare_sommerfeld_coefficient_mj_per_k2_and_mole_of_atoms": 1.8, "by_depth_below_the_fermi_level_per_ev_and_atom": {"0.5 eV": 0.96, "1 eV": 0.98, "1.5 eV": 0.87, "2 eV": 0.76, "2.5 eV": 0.65, "3 eV": 0.53, "3.5 eV": 0.42, "4 eV": 0.36, "4.5 eV": 0.29, "5 eV": 0.18, "5.5 eV": 0.13, "6 eV": 0.18, "6.5 eV": 0.11, "7 eV": 0.11, "7.5 eV": 0.2, "8 eV": 0.11}}, "thermodynamics": {"method": "Our harmonic sums over the modes of cells 1 and 2, in r²SCAN without spin, by our plane-wave PAW DFT code, at constant volume and with no part for electrons or spins.", "known_error": "They weren't checked against measurements. They leave out anharmonicity, expansion, the glass transition and the configurational entropy.", "heat_capacity_j_per_g_k": {"100 K": 0.214, "150 K": 0.316, "200 K": 0.383, "250 K": 0.427, "300 K": 0.458, "400 K": 0.494, "500 K": 0.514, "600 K": 0.526}, "vibrational_entropy_at_300_k_j_per_k_and_mole_of_atoms": 22.7, "zero_point_energy_mev_per_atom": 55.7}, "run_times": ["r²SCAN ground state and Kubo–Greenwood sums in our DFT code, 6 runs (100 atoms): 145 to 174 s each on 16 vCPUs (AMD EPYC).", "r²SCAN relaxation, perturbation theory and Allen–Feldman sums in our DFT code, 2 runs (100 atoms): 458 to 533 s each on 16 vCPUs (AMD EPYC)."]}